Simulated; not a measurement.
{"material": "amorphous Ta₅₈La₄₂ oxide", "nominal_atomic_percent": {"La": 13.64, "O": 67.53, "Ta": 18.83}, "how_its_cells_were_made": "The learned potential PET-MAD-S 1.6 cooled 6 melts of about 98 atoms (starting temperature 4300 to 4500 K) at 95 to 99 K/ps, with its pressure corrected to DFT's, to 45% of their starting temperature, and then to 300 K in a few ps. VASP, in r²SCAN+rVV10 without spin, then relaxed each glass's atoms and volume at 0 K. Springs kept the hot anions from pairing. So fast a quench leaves more disorder than a real glass has, and the composition may really crystallise or unmix.", "cell": "Number 2 of 6. One cell's values scatter about the glass's.", "atoms_in_the_cell": {"La": 14, "O": 66, "Ta": 18}, "structure": {"method": "A learned potential's quench, last relaxed in r²SCAN+rVV10 by our DFT code.", "cubic_cell_side_angstrom": 11.331, "positions_angstrom": {"La": [[1.93, 2.88, 2.86], [7.24, 0.51, 0.85], [4.45, 1.79, 8.65], [1.1, 10.84, 8.03], [8.77, 0.96, 8.15], [10.48, 5.69, 0.88], [0.36, 10.72, 4.02], [0.38, 6.68, 7.37], [3.65, 4.72, 11.24], [4.99, 8.63, 0.07], [8.92, 5.7, 4.69], [1.2, 8.35, 11.03], [5.93, 8.72, 6.35], [3.81, 5.18, 5.59]], "O": [[6.58, 8.27, 1.95], [8.42, 10.21, 10.07], [1.57, 9.85, 5.83], [1.83, 6.92, 5.35], [7.77, 7.04, 9.71], [0.18, 10.0, 1.58], [2.57, 5.29, 3.35], [2.74, 1.66, 0.99], [10.19, 10.63, 7.02], [8.36, 1.77, 5.82], [8.69, 9.9, 1.57], [6.01, 0.92, 4.98], [8.07, 2.87, 1.45], [9.27, 5.93, 7.16], [0.56, 4.32, 7.55], [0.21, 1.18, 5.74], [9.38, 3.61, 3.8], [6.83, 5.24, 2.95], [0.01, 1.44, 3.06], [4.34, 3.67, 9.61], [5.19, 0.43, 10.79], [5.92, 3.45, 4.33], [3.05, 6.1, 7.69], [10.01, 8.2, 11.11], [4.77, 3.27, 6.7], [1.46, 3.63, 10.45], [5.12, 8.54, 9.09], [7.99, 8.24, 7.6], [6.1, 3.87, 0.44], [8.74, 7.15, 2.48], [11.26, 10.44, 10.14], [7.36, 4.48, 9.17], [2.33, 1.59, 7.44], [1.22, 6.72, 1.4], [7.83, 8.02, 4.87], [11.01, 5.95, 3.5], [4.27, 9.97, 4.66], [10.96, 2.15, 8.36], [11.11, 3.62, 1.67], [5.84, 1.53, 2.44], [8.21, 5.49, 0.39], [7.68, 1.85, 10.23], [1.94, 8.59, 3.42], [3.14, 0.93, 3.71], [9.29, 10.05, 4.39], [6.61, 1.66, 7.67], [7.71, 10.46, 6.36], [4.21, 3.76, 2.17], [9.8, 0.92, 0.72], [9.75, 3.73, 10.54], [5.4, 6.42, 0.64], [10.34, 8.46, 8.24], [3.26, 7.13, 10.45], [3.64, 8.82, 6.99], [11.28, 5.82, 9.71], [7.4, 4.41, 6.46], [8.58, 0.97, 3.16], [5.98, 6.48, 7.2], [6.76, 10.3, 3.57], [4.67, 10.68, 1.79], [2.92, 9.69, 0.28], [2.72, 0.31, 9.73], [4.41, 7.37, 4.95], [10.46, 7.88, 5.58], [1.94, 3.48, 5.29], [1.74, 8.46, 8.7]], "Ta": [[9.83, 2.44, 2.45], [10.22, 10.49, 0.39], [2.92, 8.62, 5.14], [7.58, 5.96, 7.98], [3.44, 0.21, 0.12], [4.75, 0.1, 3.52], [3.48, 7.66, 8.58], [1.01, 2.56, 6.63], [1.37, 6.67, 3.34], [8.97, 8.48, 9.55], [7.03, 6.39, 1.53], [6.47, 2.82, 6.11], [8.05, 8.9, 3.11], [7.79, 3.62, 10.81], [0.02, 3.89, 9.43], [7.86, 0.3, 4.76], [5.97, 3.41, 2.41], [9.31, 9.08, 6.39]]}}, "density": {"method": "The volume that VASP's r²SCAN+rVV10 gave after the learned potential's quench.", "known_error": "It was 4% from the measured density (root mean square) in 45 oxide glasses and dense films.", "g_per_cm3": 7.14}, "thermal_conductivity": {"method": "Calculated by the harmonic theory of Allen and Feldman, in r²SCAN+rVV10 without spin, by our plane-wave PAW DFT code. That relaxed the cell's atoms again at its volume, to 0.003 eV/Å, and found its force constants by perturbation theory, at 500 eV and Γ. They were interpolated to 4×4×4 wavevectors, with the long-ranged forces of the Born charges. A mode's diffusivity sums its couplings to the others by the heat flux, and we gave that sum's delta function a Gaussian's standard deviation of 0.99 meV, which is four spacings of the lower half of the modes. The modes have Bose–Einstein statistics, and the structure is frozen at every temperature. Anharmonicity, the long free paths of sound waves, any electrons' heat and a film's interfaces are left out.", "known_error": "It usually reads low, and it failed its check on films. For about 55 bulk oxide glasses at room temperature, it gave a median 0.8 of the measured value, and 0.65 to 1.1 for eight in ten. About a quarter of those were measured as diffusivities, which we multiplied by our own heat capacities. For 19 oxide and nitride films the median was 0.8 too, but that range was 0.5 to 1.6, and it predicted the changes between one laboratory's films no better than assuming none. In–Zn and In–Ga–Zn oxides read 0.45 to 0.75, and no oxide of Hf or Zr could be checked. Other temperatures are nearly unchecked, and the cold values can be much lower still, as Si₃N₄'s was at 100 K.", "cautions": ["Some of these results are doubtful; see the notes after them."], "at_300_k_w_per_m_k": 0.686, "along_x_y_and_z_at_300_k_w_per_m_k": [0.621, 0.691, 0.746], "by_temperature_w_per_m_k": {"100 K": 0.403, "150 K": 0.514, "200 K": 0.591, "250 K": 0.646, "300 K": 0.686, "400 K": 0.737, "500 K": 0.765, "600 K": 0.783}, "notes_on_the_results": {"cautions": ["In this cell, some interpolated modes away from Γ are imaginary, and are left out."]}}, "dielectric_response": {"method": "Perturbation theory in r²SCAN+rVV10 by our DFT code, on a shifted 2×2×2 mesh, with the ions' part from the harmonic modes at Γ. One soft mode can dominate that part in a cell.", "known_error": "These weren't themselves checked against measurements. In 356 oxide cells both constants were a median 2% above those of a method in VASP, whose static constant erred by about 25% against measured oxides. That one was 1.6 to 1.8 times too high for five of nine films with much La or Zr, and only 0.4 to 0.6 of the four highest measured constants, those of Nb₂O₅, SrTa₂O₆, LaLuO₃ and a bismuth borate.", "electronic_dielectric_constant": 4.11, "static_dielectric_constant": 19.9, "mean_born_charges_e": {"La": 4.36, "O": -2.41, "Ta": 5.46}}, "run_times": ["r²SCAN+rVV10 relaxation, perturbation theory with a field and Allen–Feldman sums in our DFT code (98 atoms): 735 s on 16 vCPUs (AMD EPYC)."]}